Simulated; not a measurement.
{"formula": "BiF5", "space_group": "C2/c", "property": "effective masses", "method": {"name": "r²SCAN+rVV10 without spin–orbit coupling or phonons, as the bare bands' conductivity masses, averaged over each edge's carriers at 300 K", "program": "The DFT code and BoltzTraP2 26.3.1", "known_error": "We have no test on bands as narrow as its holes', whose masses depend strongly on the functional, and whose real carriers often hop as small polarons, while in our tests the electrons' masses of 12 semiconductors were 8% off HSE06's."}, "notes": ["A carrier's mass is the harmonic mean over directions.", "The distance to the next band is the least at one k-point, among the states within 0.1 eV of the edge.", "Spin–orbit coupling on its heavy atoms can change the masses markedly.", "Coordinates of k are in the reciprocal axes of the conventional cell.", "The remaining notes are on the crystal's structure and ground state.", "The gap of a halide in r²SCAN+rVV10 is typically 25 to 35% too narrow, by our tests."], "caution": "Some of these results are doubtful; see the notes after them.", "structure": {"cell": {"a": 9.681, "b": 4.891, "c": 7.96, "beta": 115.15}, "sites": [["Bi", "4a", 0, 0, 0], ["F", "4e", 0, 0.1624, 0.25], ["F", "8f", 0.0952, 0.3296, 0.9542], ["F", "8f", 0.2025, 0.1582, 0.6457]], "relaxed_in": "r²SCAN+rVV10", "starting_structure": "a calculated one from the Materials Project"}, "values": {"electron_mass_mₑ": 0.97, "electron_masses_by_direction_mₑ": {"at 13° from c": 0.89, "at 13° from the normal to the bc plane": 1.0, "along b": 1.0}, "electron_density_of_states_mass_mₑ": 0.93, "effective_density_of_conduction_states_at_300_K_per_cm3": 2.3e+19, "conduction_bottom_at": "Γ", "distance_to_the_next_conduction_band_eV": 1.25, "hole_mass_mₑ": 21, "hole_masses_by_direction_mₑ": {"at 6° from the normal to the bc plane": 13, "at 6° from c": 30, "along b": 33}, "hole_density_of_states_mass_mₑ": 26, "effective_density_of_valence_states_at_300_K_per_cm3": 3.3e+21, "valence_top_at": "zone-boundary point k = (0.5, 0.5, 0)", "distance_to_the_next_valence_band_eV": 0.0}, "ground_state": {"method": "r²SCAN+rVV10", "program": "dft", "energy_above_hull_meV_per_atom": 7, "magnetic_order": "none"}, "notes_on_the_results": {"notes": ["HSE06 puts the valence top at zone-boundary point k = (1, 0, 0), so the holes' masses may differ from these.", "The remaining notes are on the crystal's structure and ground state.", "The crystal's relaxation moved far from the starting structure.", "The crystal lies 7 meV per atom above another structure of this formula, a measured one (COD 1537392) in space group I4/m."]}, "run_times": {"this_property": ["r²SCAN+rVV10 single point with band energies, 5 runs (12 atoms, 60 k-points): from 8 s (bands at 112 k-points) to 16 s (bands at 320 k-points) on 16 vCPUs (AMD EPYC), summing to 59 s.", "BoltzTraP2, band interpolation and Boltzmann transport (12 atoms, 10 bands, 425 irreducible k-points): 10 s on 4 vCPUs (AMD EPYC).", "Together these used 16 vCPU-minutes."]}}